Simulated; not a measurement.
{"formula": "Ca2CoGa3", "space_group": "P6_3/mmc", "property": "magnetic moments under pressure", "method": {"name": "r²SCAN, from cells of slightly less and more volume with the shape and atoms relaxed, at 0 K", "program": "dft", "known_error": "In our tests of r²SCAN on three strongly magnetic metals, the net moment's fall with pressure was within 12% of the measured one in two of them, but three times too small in YFe₂, and in 29 crystals whose d ln m/d ln V was 1 or more, another meta-GGA found no magnetic order in half, and typically differed by a factor of two in the rest."}, "notes": ["The remaining notes are on the crystal's structure and ground state.", "r²SCAN puts the magnetic metals Cr, Fe and Co too low in energy beside many of their compounds, so one that has been made can seem unstable, most of all where that element is among its competing phases.", "r²SCAN can give a metal moments that are too large, or that the real one lacks, and can choose the wrong order."], "caution": "Some of these results are doubtful; see the notes after them.", "values": {"log_moment_slope_with_log_volume": 2.34, "hydrostatic_bulk_modulus_GPa": 61.8}, "structure": {"cell": {"a": 5.538, "c": 8.459}, "sites": [["Ca", "4f", "1/3", "2/3", 0.054], ["Co", "2a", 0, 0, 0], ["Ga", "6h", 0.8419, 0.6838, 0.25]], "relaxed_in": "r²SCAN", "starting_structure": "a calculated one from the Alexandria database"}, "ground_state": {"method": "r²SCAN", "program": "dft", "energy_above_hull_meV_per_atom": 86, "magnetic_order": "antiferromagnetic"}, "notes_on_the_results": {"notes": ["With 2% less and more volume (steps of 0.02 in ln V), and the shape and atoms relaxed, in the same magnetic order, the pressure changes by +1.29 and −1.18 GPa, which is a bulk modulus of 61.8 GPa. Each 1% of volume changes a by 0.36% and c by 0.27%.", "The integral of the spin density's size, which is 0.33 μB per atom, changes by −4.89% when squeezed and by +4.47% when stretched, so d ln m/d ln V is 2.34.", "Its elastic constants didn't settle whether the structure is mechanically stable, and these results are for it with its symmetry kept.", "The remaining notes are on the crystal's structure and ground state.", "A non-collinear magnetic order, of which none was calculated, is likely to be lower."]}, "run_times": {"this_property": ["r²SCAN relaxation in a fixed cell, 6 runs (24 atoms, 210 k-points, spin-polarised): from 89 s (2 steps) to 3.0 min (4 steps) on 16 vCPUs (Intel Xeon), summing to 13 min."]}}